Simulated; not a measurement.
{"formula": "Zr2NiPtSn2", "space_group": "Pm", "property": "relaxed structure and formation energy", "method": {"name": "r²SCAN", "program": "dft", "known_error": "On alloys and other crystals with few anions or none in our tests, it missed measured formation enthalpies by 0.05 eV per atom and volumes by 1.5% on average. Its competing phases and elements may have used any of our builds. Put on one zero, their energies agreed within 0.13 meV per atom in nine of ten, but about one magnetic run in fifty ended in another state."}, "notes": ["A learned potential took the relaxation's first steps, and DFT finished it. No distortion of lower symmetry was looked for, except any that an order of spins or orbitals brings, so the crystal may be unstable against one.", "The values with spin–orbit coupling rest on a further run, with no atom moved. All the others leave it out.", "The hull is built from a list of measured and predicted phases of these elements, in the same method. Most of those were relaxed by a learned potential and then loosely by DFT, which in a few left the potential's cell as it was.", "In our tests the cohesive energies of 22 transition metals missed by 0.4 eV per atom on average, and a compound carries its elements' errors in proportion.", "A label such as Zr1 counts that element's sites, in the structure's order.", "Our list of phases has no other structure of this formula, so none was compared.", "In an intermetallic compound, boride, carbide or silicide of a transition metal, the gap in r²SCAN can be too wide as well as too narrow.", "With spin–orbit coupling a gap in r²SCAN is usually too narrow, so it needn't be nearer the real one than the gap without."], "caution": "Some of these results are doubtful; see the notes after them.", "values": {"formation_energy_eV_per_atom": -0.938, "energy_above_hull_meV_per_atom": 16, "cohesive_energy_eV_per_atom": 5.64, "band_gap_eV": 0.55, "gap_is_direct": false, "least_direct_gap_eV": 0.69, "density_g_per_cm3": 9.14, "volume_Å3_per_atom": 20.39, "magnetic_order": "none", "formation_energy_with_spin_orbit_eV_per_atom": -0.936, "band_gap_with_spin_orbit_eV": 0.44, "least_direct_gap_with_spin_orbit_eV": 0.59, "dimensions_of_bonding": 3, "is_polar": true, "nearest_neighbours_Å": {"Ni–Sn": 2.63, "Zr–Ni": 2.63, "Pt–Sn": 2.72, "Zr–Pt": 2.72}, "neighbours": {"Zr1": "4 Ni (1 at 2.67, 2 at 2.70 and 1 at 2.71 Å) and 6 Sn (1 at 3.05 and 5 at 3.07 Å)", "Zr2, Zr5 and Zr8": "2 Ni at 2.66 to 2.68 Å, 2 Pt at 2.74 to 2.78 Å and 6 Sn at 3.02 to 3.27 Å", "Zr3, Zr4 and Zr6": "1 Ni at 2.63 to 2.67 Å, 3 Pt at 2.72 to 2.77 Å and 6 Sn at 3.08 to 3.25 Å", "Zr7": "3 Ni at 2.69 Å, 1 Pt at 2.73 Å and 6 Sn (3 at 3.05, 2 at 3.14 and 1 at 3.17 Å)", "Ni1, Ni2, Ni3 and Ni4": "4 Sn at 2.63 to 2.70 Å and 4 Zr at 2.63 to 2.71 Å", "Pt1, Pt2, Pt3 and Pt4": "4 Zr at 2.72 to 2.78 Å and 4 Sn at 2.72 to 2.78 Å", "Sn1": "1 Ni at 2.67 Å, 3 Pt (2 at 2.74 and 1 at 2.75 Å) and 6 Zr (1 at 3.08, 2 at 3.09 and 3 at 3.22 Å)", "Sn2, Sn5 and Sn8": "3 Ni at 2.63 to 2.70 Å, 1 Pt at 2.76 to 2.78 Å and 6 Zr at 3.04 to 3.17 Å", "Sn3, Sn4 and Sn6": "2 Ni at 2.63 to 2.68 Å, 2 Pt at 2.74 to 2.75 Å and 6 Zr at 3.02 to 3.27 Å", "Sn7": "4 Pt (1 at 2.72, 2 at 2.73 and 1 at 2.74 Å) and 6 Zr (2 at 3.16, 2 at 3.18 and 2 at 3.19 Å)"}, "lowest_mixture_of_other_formulas": [{"formula": "ZrNiSn", "space_group": "F-43m", "share_of_atoms": 0.5, "formation_energy_eV_per_atom": -0.754, "structure_is_from": "the Materials Project"}, {"formula": "ZrPtSn", "space_group": "F-43m", "share_of_atoms": 0.5, "formation_energy_eV_per_atom": -1.153, "structure_is_from": "the Materials Project"}], "energy_above_that_mixture_meV_per_atom": 16}, "structure": {"cell": {"a": 7.669, "b": 4.42, "c": 14.658, "beta": 99.88}, "sites": [["Zr", "1a", 0, 0, 0], ["Zr", "1a", 0.2429, 0, 0.7506], ["Zr", "1a", 0.492, 0, 0.5022], ["Zr", "1a", 0.7466, 0, 0.2437], ["Zr", "1b", 0.0049, 0.5, 0.5034], ["Zr", "1b", 0.2458, 0.5, 0.2438], ["Zr", "1b", 0.5006, 0.5, 0.0035], ["Zr", "1b", 0.7575, 0.5, 0.755], ["Ni", "1a", 0.1857, 0, 0.5648], ["Ni", "1a", 0.687, 0, 0.0615], ["Ni", "1a", 0.939, 0, 0.8153], ["Ni", "1b", 0.1859, 0.5, 0.061], ["Pt", "1a", 0.4339, 0, 0.3102], ["Pt", "1b", 0.437, 0.5, 0.8147], ["Pt", "1b", 0.6868, 0.5, 0.5653], ["Pt", "1b", 0.9359, 0.5, 0.3106], ["Sn", "1a", 0.1235, 0, 0.3798], ["Sn", "1a", 0.3708, 0, 0.1183], ["Sn", "1a", 0.6337, 0, 0.8793], ["Sn", "1a", 0.8821, 0, 0.6299], ["Sn", "1b", 0.1192, 0.5, 0.8786], ["Sn", "1b", 0.3659, 0.5, 0.6251], ["Sn", "1b", 0.6239, 0.5, 0.3754], ["Sn", "1b", 0.8729, 0.5, 0.1182]], "relaxed_in": "r²SCAN", "before_relaxation": {"source": "a calculated one from the Open Quantum Materials Database", "space_group": "Pm", "cell": {"a": 7.714, "b": 4.445, "c": 14.744, "beta": 99.88}, "sites": [["Zr", "1a", 0, 0, 0], ["Zr", "1a", 0.2433, 0, 0.7507], ["Zr", "1a", 0.4928, 0, 0.5019], ["Zr", "1a", 0.747, 0, 0.2436], ["Zr", "1b", 0.0049, 0.5, 0.503], ["Zr", "1b", 0.246, 0.5, 0.2436], ["Zr", "1b", 0.5002, 0.5, 0.0033], ["Zr", "1b", 0.757, 0.5, 0.7548], ["Ni", "1a", 0.1861, 0, 0.5646], ["Ni", "1a", 0.6868, 0, 0.0615], ["Ni", "1a", 0.9388, 0, 0.8152], ["Ni", "1b", 0.1857, 0.5, 0.0608], ["Pt", "1a", 0.4343, 0, 0.3098], ["Pt", "1b", 0.4368, 0.5, 0.8147], ["Pt", "1b", 0.6872, 0.5, 0.5652], ["Pt", "1b", 0.9363, 0.5, 0.3102], ["Sn", "1a", 0.1243, 0, 0.3796], ["Sn", "1a", 0.3708, 0, 0.118], ["Sn", "1a", 0.6339, 0, 0.8794], ["Sn", "1a", 0.8828, 0, 0.6299], ["Sn", "1b", 0.1187, 0.5, 0.8784], ["Sn", "1b", 0.3661, 0.5, 0.625], ["Sn", "1b", 0.6243, 0.5, 0.3753], ["Sn", "1b", 0.8726, 0.5, 0.1178]]}}, "notes_on_the_results": {"notes": ["With a gap as narrow as this crystal's, r²SCAN can put the wrong valley lowest, as it does in Ge.", "The formation energy is relative to ω-Zr (lower in r²SCAN than its usual form), ferromagnetic fcc Ni, fcc Pt and grey Sn.", "No moments survive from a start with parallel spins.", "The band gap is indirect, from Γ to the zone-boundary point k = (0.5, 0.5, −0.5). The least direct gap lies at Γ. Here k is in the reciprocal axes of the conventional cell.", "Its band edges weren't searched for again with spin–orbit coupling, so its gap with that may be too wide."]}, "run_times": {"relaxation_and_ground_state": ["The learned potential PET-OMat, first guess at the structure, which DFT may not use (24 atoms): 8 s on 4 vCPUs (AMD EPYC).", "r²SCAN single point, 2 runs (24 atoms): 37 s (30 k-points) and 46 s (18 k-points, spin-polarised) on 4 vCPUs (AMD EPYC).", "r²SCAN single point, 2 runs (24 atoms): 27 s (84 k-points) and 36 s (96 k-points) on 16 vCPUs (AMD EPYC).", "r²SCAN relaxation (24 atoms, 40 k-points, 4 steps): 32 s on 16 vCPUs (AMD EPYC).", "r²SCAN single point with band energies, 2 runs (24 atoms, 60 k-points): 27 s (bands at 10 k-points) and 55 s (bands at 92 k-points) on 16 vCPUs (AMD EPYC).", "r²SCAN+SOC single point with band energies (24 atoms, 30 k-points, bands at 11 k-points): 65 s on 16 vCPUs (AMD EPYC).", "Together these used 71 vCPU-minutes."]}}